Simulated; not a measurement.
{"formula": "Cu2CdSiS4", "space_group": "I-42m", "property": "piezoelectric response", "method": {"name": "r²SCAN, from the Berry phases and stresses of strained cells, the Born charges and the vibrations at Γ, at 0 K", "program": "dft", "known_error": "In our tests of r²SCAN on three crystals like wurtzite, d₃₃ was 2 to 20% from the measured one, and a soft crystal's coefficients, or those whose electrons' and atoms' parts largely cancel, can be much further off."}, "notes": ["The coefficients are the independent ones of one domain, in Voigt's notation, with x along a and y in the plane of a and b. e is for a held strain, and d for a free crystal.", "The remaining notes are on the crystal's structure and ground state.", "r²SCAN puts Cu's and Ag's filled d levels too high, so such a compound's gap is typically 0.6 to 1.1 eV too narrow, and can close."], "values": {"largest_longitudinal_e_C_per_m2": 0.32, "largest_longitudinal_d_pC_per_N": 3.8, "largest_shear_d_pC_per_N": 7.7, "size_of_hydrostatic_d_pC_per_N": 0.0, "largest_longitudinal_g_mV_m_per_N": 43.8, "largest_thickness_coupling_k2_percent": 0.9, "largest_shear_thickness_coupling_k2_percent": 2.7, "largest_clamped_film_e31f_C_per_m2": 0.32, "largest_harvesting_figure_GPa": 1.2, "e_C_per_m2": {"e14": -0.32, "e36": -0.19}, "d_pC_per_N": {"d14": -7.7, "d36": -4.2}, "elastic_constants_GPa": {"C11": 112, "C12": 73.6, "C13": 67.2, "C33": 99.7, "C44": 41.8, "C66": 44.9}}, "structure": {"cell": {"a": 5.457, "c": 10.252}, "sites": [["Cu", "4d", 0, 0.5, 0.25], ["Cd", "2a", 0, 0, 0], ["Si", "2b", 0, 0, 0.5], ["S", "8i", 0.2186, 0.2186, 0.3705]], "relaxed_in": "r²SCAN", "starting_structure": "a calculated one from the Alexandria database"}, "ground_state": {"method": "r²SCAN", "program": "dft", "energy_above_hull_meV_per_atom": 0, "magnetic_order": "none"}, "notes_on_the_results": {"notes": ["The longitudinal e is largest in size along (x, y, z) = (0.58, 0.58, 0.58), at −0.32 C/m². Of that, +0.67 comes from the electrons with the atoms held, and −0.99 from the atoms' shifts.", "A plate's most nearly longitudinal thickness vibration has a coupling k² of up to 0.9%, with the plate's normal along (x, y, z) = (0.56, 0.56, 0.60). Along it, the static permittivity with the cell held is 9.5, and the stiffness against stretching is 139 GPa. A shear thickness vibration's k² is up to 2.7%, with the normal along the lattice's [110]. Its motion is along (x, y, z) = (0.00, 0.00, 1.00), with an e of 0.32 C/m² in size and a stiffness at zero field of 41.8 GPa. The static permittivity along that normal is 9.9.", "In a film that its substrate holds in the plane, the transverse coefficient e₃₁,f, which is the charge on its faces for a stretch in the plane, is up to 0.32 C/m² in size, with the film's normal along a. With that normal, e₃₁,f is −0.32 C/m² for a stretch along (x, y, z) = (0.00, 0.71, 0.71), against +0.32 for one across that. Of the −0.32, +0.59 comes from the electrons with the atoms held, and −0.91 from the atoms' shifts. The harvesting figure e₃₁,f²/ε is up to 1.2 GPa, with the normal along a, where the film's relative permittivity is 9.9.", "In size, the largest longitudinal d is 3.8 pC/N, along (x, y, z) = (0.58, 0.58, 0.58). The largest voltage coefficient g of a plate with electrodes on its faces, which is d over the free crystal's permittivity, both along its normal, is 43.8 mV m/N, along (x, y, z) = (0.57, 0.57, 0.59). The largest shear coefficient of any cut is 7.7 pC/N in size, with the field along a, and the shear in the plane normal to the field. The crystal isn't polar, so an equal pressure on all sides gives no polarisation."]}, "run_times": {"this_property": ["r²SCAN DFPT Γ-point phonons, permittivity and Born charges with their ground state (8 atoms, 147 k-points, further k-points of its own for the field's response): 37 s on 16 vCPUs (AMD EPYC).", "r²SCAN single point with Berry-phase polarisation, 5 runs (8 atoms, 6×6×6 k-mesh): 24 to 47 s each on 4 vCPUs (AMD EPYC), summing to 2.9 min.", "Together these used 22 vCPU-minutes."]}}